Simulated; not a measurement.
{"formula": "Sr2CuAu4Ga3", "space_group": "P-4m2", "property": "relaxed structure and formation energy", "method": {"name": "r²SCAN", "program": "our DFT code", "known_error": "On alloys and other crystals with few anions or none in our tests, it missed measured formation enthalpies by 0.05 eV per atom and volumes by 1.5% on average. Its competing phases and elements may have used any of our builds. Put on one zero, their energies agreed within 0.13 meV per atom in nine of ten, but about one magnetic run in fifty ended in another state."}, "notes": ["A learned potential took the relaxation's first steps, and DFT finished it. No distortion of lower symmetry was looked for, except any that an order of spins or orbitals brings, so the crystal may be unstable against one.", "The values with spin–orbit coupling rest on a further run, with no atom moved. All the others leave it out. In our tests on six compounds, our DFT code and VASP differed by 0.01 eV per atom on average in the coupling's effect on the formation energy.", "The hull is built from a list of measured and predicted phases of these elements, in the same method. Most of those were relaxed by a learned potential and then loosely by DFT, which in a few left the potential's cell as it was.", "In our tests the cohesive energies of 22 transition metals missed by 0.4 eV per atom on average, and a compound carries its elements' errors in proportion.", "The states at the Fermi level are averaged over about 0.1 eV.", "A label such as Au1 counts that element's sites, in the structure's order.", "The formation energy is relative to fcc Sr (ferromagnetic in r²SCAN, unlike the real metal; the moments lower that metal by about 8 meV per Sr atom), fcc Cu, fcc Au and α-Ga.", "Our list of phases has no other structure of this formula, so none was compared."], "values": {"formation_energy_eV_per_atom": -0.57, "energy_above_hull_meV_per_atom": 30, "cohesive_energy_eV_per_atom": 3.54, "band_gap_eV": 0.0, "states_at_fermi_level_per_eV_per_atom": 0.44, "unenhanced_sommerfeld_coefficient_mJ_per_K2_per_mol_of_atoms": 1.04, "density_g_per_cm3": 9.74, "volume_Å3_per_atom": 21.08, "magnetic_order": "none", "formation_energy_with_spin_orbit_eV_per_atom": -0.585, "band_gap_with_spin_orbit_eV": 0.0, "states_at_fermi_level_with_spin_orbit_per_eV_per_atom": 0.42, "dimensions_of_bonding": 3, "is_polar": false, "nearest_neighbours_Å": {"Au–Ga": 2.56, "Cu–Au": 2.6, "Sr–Cu": 3.39}, "neighbours": {"Sr": "2 Cu at 3.39 Å, 6 Ga (2 at 3.39 and 4 at 3.46 Å) and 8 Au (4 at 3.42 and 4 at 3.47 Å)", "Cu": "4 Au at 2.60 Å, 4 Ga at 3.19 Å and 4 Sr at 3.39 Å", "Au1 and Au2": "4 Ga at 2.61 Å, 4 Au at 3.19 Å and 4 Sr at 3.47 Å [distorted cuboctahedron]", "Au3": "3 Ga (1 at 2.56 and 2 at 2.60 Å), 2 Cu at 2.60 Å and 4 Sr at 3.42 Å", "Ga1": "4 Au at 2.60 Å, 4 Cu at 3.19 Å and 4 Sr at 3.39 Å", "Ga2": "5 Au (1 at 2.56 and 4 at 2.61 Å) and 4 Sr at 3.46 Å"}, "lowest_mixture_of_other_formulas": [{"formula": "SrAu2Ga2", "space_group": "P4/nmm", "share_of_atoms": 0.7, "formation_energy_eV_per_atom": -0.64, "structure_is_from": "the Materials Project"}, {"formula": "SrAu2", "space_group": "Imma", "share_of_atoms": 0.18, "formation_energy_eV_per_atom": -0.793, "structure_is_from": "the Materials Project"}, {"formula": "Cu5Ga", "space_group": "P-62m", "share_of_atoms": 0.12, "formation_energy_eV_per_atom": -0.075, "structure_is_by_analogy": true}], "energy_above_that_mixture_meV_per_atom": 30}, "structure": {"cell": {"a": 4.513, "c": 10.347}, "sites": [["Sr", "2g", 0, 0.5, 0.2448], ["Cu", "1a", 0, 0, 0], ["Au", "1c", 0.5, 0.5, 0.5], ["Au", "1d", 0, 0, 0.5], ["Au", "2g", 0, 0.5, 0.8744], ["Ga", "1b", 0.5, 0.5, 0], ["Ga", "2g", 0, 0.5, 0.6269]], "relaxed_in": "r²SCAN", "before_relaxation": {"source": "a calculated one from the Alexandria database", "space_group": "P-4m2", "cell": {"a": 4.556, "c": 10.548}, "sites": [["Sr", "2g", 0, 0.5, 0.2445], ["Cu", "1a", 0, 0, 0], ["Au", "1c", 0.5, 0.5, 0.5], ["Au", "1d", 0, 0, 0.5], ["Au", "2g", 0, 0.5, 0.8719], ["Ga", "1b", 0.5, 0.5, 0], ["Ga", "2g", 0, 0.5, 0.6268]]}}, "notes_on_the_results": {"notes": ["No lower state came from starting with parallel spins."]}, "run_times": {"relaxation_and_ground_state": ["The learned potential PET-MAD, first guess at the structure, which DFT may not use (10 atoms): 11 s on 4 vCPUs (AMD EPYC).", "Our DFT code, r²SCAN single point, 5 runs (10 atoms): from 13 s (144 k-points, light settings) to 33 s (432 k-points) on 4 vCPUs (AMD EPYC), summing to 1.8 min.", "Our DFT code, r²SCAN relaxation, 2 runs (10 atoms, 5 steps): 17 s (192 k-points) and 24 s (432 k-points) on 16 vCPUs (AMD EPYC).", "Our DFT code, r²SCAN single point with band energies (10 atoms, 216 k-points, bands at 121 k-points): 15 s on 16 vCPUs (AMD EPYC).", "Our DFT code, r²SCAN single point with density of states (10 atoms, 147 k-points, 1,176-point k-mesh for the density of states): 17 s on 16 vCPUs (AMD EPYC).", "Our DFT code, r²SCAN+SOC single point with density of states (10 atoms, 147 k-points, 1,176-point k-mesh for the density of states): 63 s on 16 vCPUs (AMD EPYC).", "Together these used 44 vCPU-minutes."]}}